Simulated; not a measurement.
{"formula": "BaCeAgS3", "space_group": "Cmcm", "property": "magnetic ground state among collinear orders", "method": {"name": "r²SCAN+rVV10", "program": "dft", "known_error": "On compounds of Ce, Yb and the actinides in our tests, it told rightly whether a magnet has a net moment or is an antiferromagnet in 29 of 41, and gave moments to 30 of 43 that have no magnetic order. Its competing phases and elements may have used any of our builds. Put on one zero, their energies agreed within 0.13 meV per atom in nine of ten, but about one magnetic run in fifty ended in another state."}, "notes": ["The moments are spins alone, and a site's is that within a sphere whose radius is about 0.4 of its atom's shortest bond.", "r²SCAN leaves the 4f electron of trivalent Ce at the Fermi level, which can make an insulator a metal. A partly filled 4f shell has several states in r²SCAN, and a calculation can end in one that is up to 0.1 eV per atom above the lowest.", "Beside the open 4f shell of trivalent Ce, Eu or Yb, the gap in r²SCAN+rVV10 usually opens at the 4f levels, and was 4 to 8 times too narrow in our tests on five oxides.", "The moment on Ce is the spin alone, without the orbital moment, which opposes the spin and is usually larger."], "caution": "Some of these results are doubtful; see the notes after them.", "structure": {"cell": {"a": 4.219, "b": 13.645, "c": 10.609}, "sites": [["Ag", "4c", 0, 0.4712, 0.25], ["Ba", "4c", 0, 0.7471, 0.25], ["Ce", "4a", 0, 0, 0], ["S", "4c", 0, 0.0786, 0.25], ["S", "8f", 0, 0.3624, 0.0586]], "relaxed_in": "r²SCAN+rVV10", "starting_structure": "a calculated one from the Open Quantum Materials Database"}, "values": {"magnetic_order": "antiferromagnetic", "kind_of_order_is_decided_in_this_method": false, "net_moment_μB_per_formula_unit": 0.0, "site_moments_μB": {"Ce": [1.0, -1.0]}, "list_of_orders": [{"order": "the ground state's order (spins opposed in all of the Ce–Ce pairs at 4.19 Å, all at 5.30 Å and half at 7.18 Å)", "energy_meV_per_magnetic_atom": -82}, {"order": "spins opposed in all of the Ce–Ce pairs at 4.19 Å, half at 5.30 Å and half at 7.18 Å", "energy_meV_per_magnetic_atom": -82}, {"order": "spins opposed in all of the Ce–Ce pairs at 4.19 Å, none at 5.30 Å and half at 7.18 Å", "energy_meV_per_magnetic_atom": -82}, {"order": "parallel spins", "energy_meV_per_magnetic_atom": 0}]}, "ground_state": {"method": "r²SCAN+rVV10", "program": "dft", "energy_above_hull_meV_per_atom": 0}, "notes_on_the_results": {"notes": ["By their coarse meshes of k-points, the list's energies can be several meV off.", "The magnetic order is undecided, since the states that were compared may fill their orbitals differently. The values are for the one that ends lowest. Spins are opposed in all of the Ce–Ce pairs at 4.22 Å and in all at 5.30 Å. The spins form alternating (112) layers, 3.2 Å apart.", "This is the lowest state found from ten collinear starts. The list's distances and energies, per Ce, are from rougher runs with fewer k-points, on the structure relaxed from parallel spins. With the two compared states relaxed and with the full k-points, this state lies 191 meV per Ce below parallel spins. The list leaves out further states, from +82 up.", "In our runs on such 4f spins, the parallel order and the best opposed one mostly lie within a few meV, so a difference this large probably comes from another filling of the 4f orbitals. So the order is in doubt."]}}